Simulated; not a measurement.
{"formula": "TlUSe2F", "space_group": "P2_1/m", "property": "relaxed structure and formation energy", "method": {"name": "r²SCAN+rVV10", "program": "dft", "known_error": "On compounds of Pa to Cm in our tests, with or without rVV10, it missed over 50 measured formation enthalpies by 0.07 to 0.08 eV per atom and 147 volumes by 2.2% on average. Its competing phases and elements may have used any of our builds. Put on one zero, their energies agreed within 0.13 meV per atom in nine of ten, but about one magnetic run in fifty ended in another state."}, "notes": ["A learned potential took the relaxation's first steps, and DFT finished it. No distortion of lower symmetry was looked for, except any that an order of spins or orbitals brings, so the crystal may be unstable against one.", "In our tests the cohesive energies of Th to Cm missed by up to 1 eV per atom.", "Without spin–orbit coupling, which lowers free atoms of Tl, Pb, Bi and Po, the cohesive energy is too high.", "A label such as Se1 counts that element's sites, in the structure's order.", "The formation energy is relative to hcp Tl, α-U, trigonal Se and F₂ molecules.", "A partly filled 5f shell has several states in r²SCAN, and a calculation can end in one that is up to 0.1 eV per atom above the lowest, with another gap and another ranking of the magnetic orders.", "The moments on uranium are the spins alone, without the orbital moment, which opposes the spin and is usually as large or larger. The real moments on uranium, and their order, may be quite different, or they may vanish.", "Uranium has no stable isotope, so this crystal is radioactive.", "r²SCAN+rVV10 can choose the wrong magnetic order, or give one to a crystal that really has none."], "caution": "Some of these results are doubtful; see the notes after them.", "structure": {"cell": {"a": 7.78, "b": 4.217, "c": 8.934, "beta": 106.34}, "sites": [["Tl", "2e", 0.2663, 0.25, 0.1854], ["U", "2e", 0.1883, 0.25, 0.6816], ["Se", "2e", 0.8066, 0.25, 0.5416], ["Se", "2e", 0.837, 0.25, 0.1166], ["F", "2e", 0.4661, 0.25, 0.7551]], "relaxed_in": "r²SCAN+rVV10", "before_relaxation": {"source": "a calculated one from the Alexandria database", "space_group": "P2_1/m", "cell": {"a": 8.234, "b": 4.154, "c": 9.131, "beta": 106.19}, "sites": [["Tl", "2e", 0.2499, 0.25, 0.1803], ["U", "2e", 0.1831, 0.25, 0.674], ["Se", "2e", 0.8202, 0.25, 0.5453], ["Se", "2e", 0.8435, 0.25, 0.1243], ["F", "2e", 0.4467, 0.25, 0.7432]]}}, "values": {"formation_energy_eV_per_atom": -1.793, "cohesive_energy_eV_per_atom": 4.72, "band_gap_eV": 0.55, "gap_is_direct": false, "least_direct_gap_eV": 0.68, "density_g_per_cm3": 7.31, "volume_Å3_per_atom": 28.13, "magnetic_order": "ferromagnetic", "kind_of_order_is_decided_in_this_method": false, "net_moment_μB_per_formula_unit": 2.0, "dimensions_of_bonding": 3, "is_polar": false, "nearest_neighbours_Å": {"U–F": 2.07, "U–Se": 2.82, "Tl–F": 2.91}, "neighbours": {"Tl": "2 F at 2.91 Å (93° apart) and 5 Se (1 at 3.22, 2 at 3.34 and 2 at 3.39 Å)", "U": "1 F at 2.07 Å and 5 Se (2 at 2.82, 1 at 2.88 and 2 at 2.91 Å) [UFSe₅ octahedron, angles 85 to 97°]", "Se1": "3 U (1 at 2.88 and 2 at 2.91 Å) and 2 Tl at 3.39 Å", "Se2": "2 U at 2.82 Å (97° apart) and 3 Tl (1 at 3.22 and 2 at 3.34 Å)", "F": "1 U at 2.07 Å and 2 Tl at 2.91 Å"}}, "notes_on_the_results": {"notes": ["Through its 5 Se and 2 F, Tl shares faces with 2 Tl, edges with 2 Tl and 4 U, and corners with 6 U. Through its 5 Se and 1 F, U shares edges with 4 Tl and 4 U, and corners with 6 Tl.", "No energy above the hull was calculated in this method.", "The magnetic order is undecided, since the lowest states are too close to rank with confidence.", "An order of the f orbitals shifts atoms by up to 0.02 Å, which is averaged out in the structure that is given.", "The band gap is indirect, from the zone-boundary point k = (0, 0, 0.5) to a point near k = (0.27, 0.32, −0.11). Both edges of the gap belong to the majority spin. The least direct gap within one spin lies at the zone-boundary point k = (0.5, 0, −0.5). r²SCAN puts the filled 5f levels of uranium too high and the empty ones too low, so the real gap may be much wider than r²SCAN's. The calculation leaves out spin–orbit coupling, which may narrow or close its gap. In our tests on 202 insulators with thallium, it took 0.15 eV off the gap in the median, and up to 1.0. Here k is in the reciprocal axes of the conventional cell.", "The f electrons can settle in several states here, and a plain start needn't reach the lowest. So after a first relaxation and search of the magnetic orders, the DFT code searched for it, on coarse settings and with no symmetry imposed. The r²SCAN+rVV10 structure and order were then found again, starting from that search's orbitals, which may have less symmetry than the structure that is given. A lower state may still exist, as in a larger cell. Each search of the orbitals was also tried with a negligible U, of 10⁻⁶ eV, which can change where it ends. The crystal isn't compared with competing phases, since their orbitals weren't searched in that way. The ground state wasn't run with spin–orbit coupling, since such a run can't be started from chosen orbitals here."]}, "run_times": {"relaxation_and_ground_state": ["The learned potential PET-OMat, first guess at the structure, which DFT may not use (10 atoms): 11 s on 4 vCPUs (AMD EPYC).", "r²SCAN+rVV10 single point, 2 runs (10 atoms): 16 s (72 k-points, light settings) and 24 s (36 k-points, spin-polarised) on 4 vCPUs (Intel Xeon).", "r²SCAN+rVV10 single point, 15 runs (spin-polarised): from 7 s (10 atoms, 72 k-points, light settings) to 74 s (40 atoms, 24 k-points, light settings) on 16 vCPUs, summing to 5.1 min.", "r²SCAN+rVV10 relaxation, 7 runs (spin-polarised): from 2.2 min (10 atoms, 144 k-points, 7 steps) to 12 min (10 atoms, 160 k-points, 2 steps) on 16 vCPUs, summing to 45 min.", "r²SCAN+rVV10 relaxation (10 atoms, 72 k-points, spin-polarised, 18 steps): 3.8 h on 4 vCPUs (Intel Xeon).", "r²SCAN+rVV10 relaxation (20 atoms, 80 k-points, spin-polarised, 2 steps): 28 min on 32 vCPUs (Intel Xeon).", "r²SCAN+rVV10 search for the lowest filling of the orbitals, 2 runs (10 atoms, 12 k-points, spin-polarised, light settings): 27 to 54 s each on 8 vCPUs (Intel Xeon).", "r²SCAN+rVV10 search for the lowest filling of the orbitals, 4 runs (spin-polarised, light settings): from 60 s (10 atoms, 12 k-points) to 7.5 min (20 atoms, 6 k-points) on 4 vCPUs (Intel Xeon), summing to 12 min.", "r²SCAN+rVV10 single point, 2 runs (10 atoms, spin-polarised): 5.2 min (36 k-points) and 10 min (72 k-points) on 8 vCPUs (Intel Xeon).", "r²SCAN+rVV10 single point, 16 runs: from 2.0 min (10 atoms, 72 k-points, light settings) to 45 min (10 atoms, 72 k-points, spin-polarised) on 4 vCPUs (Intel Xeon), summing to 2.7 h.", "r²SCAN+rVV10 single point, 2 runs (spin-polarised): 11 min (40 atoms, 21 k-points, light settings) and 20 min (20 atoms, 40 k-points) on 16 vCPUs (Intel Xeon).", "r²SCAN+rVV10 relaxation, with its SCF unconverged (20 atoms, 80 k-points, spin-polarised): 18 min on 16 vCPUs (Intel Xeon).", "r²SCAN+rVV10 single point, with its SCF unconverged (20 atoms, 40 k-points, spin-polarised): 71 min on 4 vCPUs (Intel Xeon).", "r²SCAN+rVV10 single point with band energies (10 atoms, 160 k-points, bands at 261 k-points, spin-polarised): 8.2 min on 16 vCPUs (Intel Xeon).", "r²SCAN+rVV10 single point with band energies, 2 runs (10 atoms, 160 k-points, spin-polarised): 21 min (bands at 67 k-points) and 33 min (bands at 15 k-points) on 4 vCPUs (Intel Xeon).", "Together these used 81 vCPU-hours."]}}